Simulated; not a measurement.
{"formula": "Ta3Fe", "space_group": "P2_1/m", "property": "magnetic ground state among collinear orders", "method": {"name": "r²SCAN", "program": "dft", "known_error": "On metals of V to Ni other than oxides and halides in our tests, it told rightly whether a magnet has a net moment or is an antiferromagnet in 82 of 96, made strong magnets' net moments 14% too large on average, and gave moments to 13 of 22 that have no magnetic order. Its competing phases and elements may have used any of our builds. Put on one zero, their energies agreed within 0.13 meV per atom in nine of ten, but about one magnetic run in fifty ended in another state."}, "notes": ["The moments are spins alone, and a site's is that within a sphere whose radius is about 0.4 of its atom's shortest bond.", "A label such as Ta1 counts that element's sites, in the structure's order.", "The values with spin–orbit coupling rest on a further run, with no atom moved and the spins started along c. All the others leave it out.", "The polarisation is averaged over about 0.1 eV.", "Moments that are too large can reverse the polarisation's sign, as they do in iron.", "r²SCAN puts the magnetic metals Cr, Fe and Co too low in energy beside many of their compounds, so one that has been made can seem unstable, most of all where that element is among its competing phases.", "In our tests r²SCAN made most magnetic metals' net moments too large, a few by over half. A weak moment can be several times too large, and even a large one may not be real."], "caution": "Some of these results are doubtful; see the notes after them.", "values": {"magnetic_order": "ferromagnetic", "kind_of_order_is_decided_in_this_method": false, "net_moment_μB_per_formula_unit": 0.25, "magnetisation_T": 0.045, "site_moments_μB": {"Ta1": -0.05, "Ta2": -0.05, "Fe": 0.56}, "spin_polarisation_at_fermi_level_percent": 3, "with_spin_orbit": {"sizes_of_spin_moments_μB": {"Fe": 0.58}, "net_spin_moment_μB_per_formula_unit": 0.27}, "without_it_on_the_same_k_points": {"sizes_of_spin_moments_μB": {"Fe": 0.58}, "net_spin_moment_μB_per_formula_unit": 0.26}, "list_of_orders": [{"order": "spins opposed in half of the Fe–Fe pairs at 4.58 Å and all at 5.22 Å", "energy_meV_per_magnetic_atom": -0.3}, {"order": "spins opposed in half of the Fe–Fe pairs at 4.58 Å and none at 5.22 Å", "energy_meV_per_magnetic_atom": 0.0}, {"order": "parallel spins", "energy_meV_per_magnetic_atom": 0}, {"order": "spins opposed in none of the Fe–Fe pairs at 4.58 Å and all at 5.22 Å (0.4 μB on Fe)", "energy_meV_per_magnetic_atom": 0.2}]}, "structure": {"cell": {"a": 3.029, "b": 8.567, "c": 5.213, "beta": 103.9}, "sites": [["Ta", "2e", 0.0822, 0.25, 0.163], ["Ta", "4f", 0.3423, 0.0497, 0.7355], ["Fe", "2e", 0.775, 0.25, 0.5607]], "relaxed_in": "r²SCAN", "starting_structure": "a calculated one from the Alexandria database"}, "ground_state": {"method": "r²SCAN", "program": "dft", "energy_above_hull_meV_per_atom": 111}, "notes_on_the_results": {"notes": ["By their coarse meshes of k-points, the list's energies can be several meV off.", "Another structure of this formula, one from Alexandria in space group P4/mmm, lies 66 meV per atom below the crystal.", "The magnetic order is undecided, since the lowest states are too close to rank with confidence. The values are for one of them. DFT often gives a metal weak moments that the real one lacks, so this one's may not be real.", "This is the lowest state found from 19 collinear starts. The list's distances and energies, per Fe, are from rougher runs with fewer k-points, on the structure relaxed from parallel spins. With the two compared states relaxed and with the full k-points, the best other state lies 2.0 meV per Fe higher. The list leaves out further states, from +1.2 up."]}}